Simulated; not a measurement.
{"defect": "a vacancy of O", "passivant": "2 F", "place": "1.1 Å into the amorphous Al₂O₃ from interface 2, the N face, (000-1), of Al₀.₂₅Ga₀.₇₅N under Al₂O₃", "stack": "Al₂O₃ on Al₀.₂₅Ga₀.₇₅N(0001)", "series": ["the passivants of one O vacancy (at O187, a vacancy of O) in a stack of Al₂O₃ on Al₀.₂₅Ga₀.₇₅N(0001), by the passivant", "2 F, at the vacancy that O187 leaves in a stack of Al₂O₃ on Al₀.₂₅Ga₀.₇₅N(0001), and in stacks of the same bonding, by the channel's share of Al"], "model": "The clean cell has 285 atoms and is 11.5 × 11.5 Å in the plane. It repeats 13 Å of Al₀.₂₅Ga₀.₇₅N and 11 Å of amorphous Al₂O₃, with no vacuum. The cell is a periodic stack of 13 Å of Al₀.₂₅Ga₀.₇₅N(0001), at GaN's r²SCAN lattice in the plane, and 11 Å of amorphous Al₂O₃, of about 3.2 g/cm³. The alloy's Al atoms lie at random, while its band edges are those of an ordered crystal. The channel's two faces have 12 N–Al, 10 Ga–O, 4 Al–O, 3 N–H and 1 Ga–H bonds. The film has just enough oxygen to close every shell. The learned potentials NEP89 and PET-MAD melted the film and cooled it over about 110 ps, with restraints that kept the faces' chosen bonds, the layers and a small dipole, and hindered its crystallising. It was chosen from several such quenches for a clean gap and a weak field in the channel, in r²SCAN, as Al₂O₃ on GaN(0001), whose elements were then changed. r²SCAN made and undid 24 defects in it, to let it settle, and relaxed its atoms and its period. A real interface has many local structures, and this is only one model. The disorder of so small a cell leaves a built-in field of about 0.6 V/nm in the film, in HSE06, which shifts its levels with depth. The Al₂O₃ has partly ordered, following the crystal, with its O in five planes, so it is no true glass, though its band edges are taken as the glass's.", "method": "Plane-wave PAW DFT in our DFT code, with waves that fade out about a cutoff of 510 eV and end at 561, the one k-point (¼, ¼, ¼) and 0.01 eV of Gaussian smearing. The meta-GGA r²SCAN and the screened hybrid HSE06 each relaxed all the atoms, at a fixed lattice. The learned potential PET-MAD, which knows no charge, relaxed 106 starts of the bare defect and 60 with the passivant, and proposed their forms. Rough neutral single points, and then the relaxed states' orbitals, suggested which charges could be stable with the Fermi level between about -0.9 and 4.5 eV on HSE06's scale below. No charge past ±4 was tried, nor past ±2 in a cell that differs from the clean one only by an O atom or an added H. r²SCAN relaxed the likeliest forms, and any that were built by rule, with the charge +2, +1, 0, −1 or −2 when bare and 0 with the passivant. In each charge that the bare defect or the passivated one held, it also relaxed any new form among the lowest two that another learned potential found from those forms and 32 or more distortions. For the bare and the passivated defect that search had two rounds, whose starts and forms are counted together, repeats included. The second had more and other distortions, and handed up to twice as many forms to r²SCAN. HSE06 relaxed the lowest of them, and further starts. Each charge's lowest state was then solved again with a free spin and a search for lower electronic states. A charge counts only if it stays at the defect, and its periodic images are removed by this study's own solution of Komsa and Pasquarello's model for layered dielectrics. The single points are only of the charges that HSE06 holds. So small a cell can't show a shallow level. A layer's band edges are calculated apart, in the same functional on a k-mesh, and lined up by the potential at its inner atoms. They are the bulk material's, and lack a thin layer's confinement, though a monolayer's are those of the lone sheet. A crystal's have r²SCAN's shift from spin–orbit coupling, which nothing else has, and a glass's lie in the tails of its bands. No energy has vibrations or temperature.", "known_errors": "Against 10 measured activation energies of H₂'s reaction with dangling bonds and of the H's loss, with zero-point terms, HSE06 was 0.35 eV off on average (16% of their size). That missed our marks, but beat predicting no change between like cases. The others' mean misses were: HISS 0.36 eV (17%), r²SCAN 0.39 eV (18%). At the Si and Ge of a channel, its barriers counted from H₂ in the gas were on average 0.33 eV too low (21%), and its energies to free an H atom 0.48 eV too high (18%). Some of the measured barriers count from H₂ dissolved in the oxide, which could move that first error by 0.1 eV (6%) either way. Those are all in Si, SiGe, SiC or SiO₂, and no other material's, passivant's or step's energy was checked. r²SCAN's anharmonic X–H stretches were on average 2.6% from 12 measured ones, some of them on free surfaces. That failed our check, as it did no better between like cases than predicting no change. Against 10 measured levels of dangling bonds at Si and SiC under SiO₂, HSE06 was 0.58 eV off on average (28% of the gap). That failed our check, as it did no better between like cases than predicting no change. On Si its +1/0 levels were on average 0.31 eV too low (28%), and its 0/−1 levels 0.13 eV too high (12%). On SiC those of a C adatom over a second-layer C, which may not be the measured centre, were 2.01 eV too high (62%). On the hollow site, which was tried afterwards, its +1/0 level was 0.43 eV too low (13%), and its 0/−1 level 0.92 eV too high (28%). Against 46 measured levels of main-group defects in bulk crystals, placed in the middle of such stacks' channels, HSE06 gave a value for 43, and was 0.13 eV off on average (7% of the gap). That missed our marks, but beat predicting no change between like cases. Against 24 measured levels of transition metals placed likewise, HSE06 was 0.18 eV off on average (13% of the gap). That passed our check. Against 9 measured levels in insulators, which are less surely assigned, HSE06 gave a value for 7, and was 0.54 eV off on average (8% of the insulator's calculated gap), mostly too low. That missed our marks, but beat predicting no change between like cases. Against 36 measured valence offsets at insulators, HSE06 was 0.73 eV off on average (36% of their size), mostly too low. That missed our marks, but beat predicting no change between like cases. HSE06's isotropic hyperfine couplings were a median of 22% from 9 measured ones. That missed our marks, but beat predicting no change between like cases. This stack's HSE06 barrier for holes from Al₀.₂₅Ga₀.₇₅N into amorphous Al₂O₃, at its (0001) face, is 0.77 eV (77%) under the median of 2 laboratories' measurements. This stack's HSE06 barrier for electrons from Al₀.₂₅Ga₀.₇₅N into amorphous Al₂O₃, at its (0001) face, is 0.64 eV (30%) under one laboratory's measurement. A 4×4 k-mesh moved r²SCAN's formation energies of seven defects by up to 0.03 eV (about 1%) in a stack on Si that is 12 Å wide, and a Si vacancy's by 0.18 eV (about 5%) in one of 11 Å. The search for forms had one round unless the method says two, and it can miss a lower one, above all in a glass. After one round, a harder search put some charge over 0.1 eV lower in r²SCAN in 18 of 70 random defects, by 0.55 eV on average (19% of those formation energies) and up to 1.3. After two, a third round did so in 8 of 50 others, by 0.47 eV on average (23% of those formation energies) and up to 1.0. A state with fewer than two unpaired electrons had our DFT code's light search for lower electronic states, and its standard one lowered none of 180 such states. In 139 defects, VASP's r²SCAN levels on the same structures differed by 0.02 eV on average (0.8% of the first layer's HSE06 gap). In 73 cases drawn at random, a wider search from another seed found a passivated form over 0.1 eV lower in r²SCAN for 21, by up to 3.44 eV (74% of its binding energy). In 69 cases, VASP's r²SCAN binding energy on the same structures differed by 0.03 eV on average (0.5%).", "notes": ["The lone interstitial: In HSE06's charge −1 it brings the new bonds Al173–O243, Al192–O263, Al248–F286 and Al252–F286.", "Bare: In r²SCAN charge +2 lies 3.82 eV lower, by its relaxation alone, once the defect has moved to a site nearby, which isn't counted here.", "Bare: In HSE06's charge +1, 0, −1 and −2 a neighbouring N has moved into the vacant site and left its own, which makes another defect. So a level between such a charge and another joins two different defects.", "Bare: No vacancy was annealed. An ionic glass can close up around an ionised one, so charge +2 may reach lower forms, which would raise its levels. In two bulk cells of amorphous IGZO, anneals gained 0.5 to 0.9 eV, though much of that may have been the glass's own ageing.", "Bare: The defect may have further levels in its own layer's wider gap, since a charge whose orbital lies in the bands of Al₀.₂₅Ga₀.₇₅N can't be kept on it here.", "Bare: A level within about 1 eV of an edge of amorphous Al₂O₃ may be that of a carrier which the glass traps by itself, beside the defect.", "Bare: At a level outside the gap of Al₀.₂₅Ga₀.₇₅N, one of the two charges would in time give its carrier to those bands. It stays at the defect here, since this thin cell's gap is wider or its own atoms hold it.", "With the passivant: No other charge was run, as no form had an orbital at the defect that could take one in that range. This cell can't show a shallow level.", "With the passivant: The defect may have further levels in its own layer's wider gap, since a charge whose orbital lies in the bands of Al₀.₂₅Ga₀.₇₅N can't be kept on it here."], "conventions": "Edges, levels and orbitals count from each functional's own valence edge of Al₀.₂₅Ga₀.₇₅N, where that layer comes nearest to the bare defect, though a lone interstitial inside that layer counts from the edge at its own place. A built-in field makes that edge vary with depth, which moves any energy that changes the charge. A binding energy is what it takes to remove the passivant, and a reaction energy is negative where passivation gives energy off. An energy at an edge or at mid-gap has the Fermi level there in Al₀.₂₅Ga₀.₇₅N, and each defect in its lowest held charge. Atoms keep their numbers in the clean stack, added ones follow those, and z runs across the layers. Each near atom is at its periodic image nearest the defect, so a bond may cross the cell's edge. An IAO charge is an atom's charge in our DFT code's intrinsic atomic orbitals.", "band_edges_eV": {"HSE06": {"Al₀.₂₅Ga₀.₇₅N": {"valence": 0.0, "conduction": 3.71}, "amorphous Al₂O₃": {"valence": -0.94, "conduction": 4.5}}, "HISS": {"Al₀.₂₅Ga₀.₇₅N": {"valence": 0.0, "conduction": 4.6}, "amorphous Al₂O₃": {"valence": -1.17, "conduction": 5.33}}, "TASK": {"Al₀.₂₅Ga₀.₇₅N": {"valence": 0.0, "conduction": 3.67}, "amorphous Al₂O₃": {"valence": -0.75, "conduction": 5.37}}, "r²SCAN": {"Al₀.₂₅Ga₀.₇₅N": {"valence": 0.0, "conduction": 2.89}, "amorphous Al₂O₃": {"valence": -0.68, "conduction": 3.7}}, "G₀W₀ from HSE06, in the bulk crystal, on HSE06's scale, with no like correction to the defect's levels": {"known_error": "G₀W₀'s edges aren't shown to be better than the hybrids'. It has no vertex terms or vibrations, its gap of Si is 1.41 eV, or 26% over the 1.12 measured at room temperature, and a start from r²SCAN made seven crystals' gaps 6 to 15% narrower.", "Al₀.₂₅Ga₀.₇₅N": {"valence": -0.83, "conduction": 3.65}}}, "binding_energy_eV": {"against 2 free F atoms": {"with both in charge 0": {"HSE06": 10.32, "HISS": 10.81, "r²SCAN": 10.87}, "at the valence edge": {"HSE06": 6.88, "HISS": 6.56, "r²SCAN": 8.7}, "at mid-gap": {"HSE06": 10.32, "HISS": 10.81, "r²SCAN": 10.87}, "at the conduction edge": {"HSE06": 10.32, "HISS": 10.71, "r²SCAN": 10.87}}, "against 2 separate atoms of interstitial F, as found at one place 5.2 Å into the amorphous Al₂O₃": {"at the valence edge, where HSE06 gives that the charge −1": {"HSE06": 3.47, "r²SCAN": 3.55}, "at mid-gap, where HSE06 gives that the charge −1": {"HSE06": 3.21, "r²SCAN": 2.82}, "at the conduction edge, where HSE06 gives that the charge −1": {"HSE06": -0.51, "r²SCAN": -0.07}}}, "reaction_energy_at_mid-gap_eV": {"exchanging atoms with F₂ molecules": {"HSE06": -8.77, "HISS": -9.51, "r²SCAN": -9.16}, "from 2 HF, giving off H₂": {"HSE06": -2.96, "HISS": -3.43, "r²SCAN": -3.52}}, "effect on the gap of Al₀.₂₅Ga₀.₇₅N": {"bare, it has a deep level in the gap; with the passivant, it is neutral across the gap": ["HSE06", "HISS", "r²SCAN"]}, "lowest_held_charges_as_the_Fermi_level_rises_through_that_gap": {"bare": {"HSE06": ["+2", "0"], "HISS": ["+2", "0", "−1"], "TASK": ["+2", "0", "−1"], "r²SCAN": ["+2", "0"]}, "passivated": {"HSE06": ["0"], "HISS": ["0"], "r²SCAN": ["0"]}}, "charge_transition_levels_eV": {"bare": {"+2/+1, which are never the lowest together in HSE06": {"HSE06": 1.93, "HISS": 2.3, "TASK": 1.03, "r²SCAN": 1.2}, "+2/0": {"HSE06": 1.72, "HISS": 2.12, "TASK": 1.0, "r²SCAN": 1.08}, "+1/0, which are never the lowest together in HSE06": {"HSE06": 1.52, "HISS": 1.94, "TASK": 0.97, "r²SCAN": 0.97}, "0/−1": {"HSE06": 3.99, "HISS": 4.5, "TASK": 3.61, "r²SCAN": 3.31}, "−1/−2": {"HSE06": 4.33, "HISS": 4.86, "TASK": 4.03, "r²SCAN": 3.72}}, "passivated": "No deep level was found."}, "agreement_of_the_functionals": {"spread_of_the_binding_energy_at_mid-gap": "0.55 eV, or 5% of HSE06's binding energy", "all_give_the_reaction_with_the_elements_one_sign": true, "all_give_one_effect_on_the_gap": true}, "bare_at_mid-gap_in_HSE06": [{"charge": "0", "net_spin_moment_mu_B": 0, "atoms": [{"atom": "Al208", "bonds_angstrom": {"O264": 1.782, "N11": 1.79, "N14": 1.851, "O269": 1.87}, "bond_angles_degrees": [101.1, 103.3, 106.1, 109.2, 110.8, 124.3], "iao_charge": 1.18, "iao_charge_in_the_clean_stack": 1.27}, {"atom": "Al183", "bonds_angstrom": {"N11": 1.821, "O216": 1.834, "O270": 1.884, "N12": 1.985, "O184": 2.011}, "iao_charge": 1.19, "iao_charge_in_the_clean_stack": 1.26}, {"atom": "Al251", "bonds_angstrom": {"N11": 1.772, "O250": 1.783, "O198": 1.821, "O285": 1.833}, "bond_angles_degrees": [97.2, 104.5, 110.8, 110.9, 114.9, 116.8], "iao_charge": 1.25, "iao_charge_in_the_clean_stack": 1.26}, {"atom": "N11", "bonds_angstrom": {"Al251": 1.772, "Al208": 1.79, "Al183": 1.821}, "bond_angles_degrees": [111.7, 117.9, 129.0], "iao_charge": -1.15, "iao_charge_in_the_clean_stack": -0.86}, {"atom": "Ga25", "bonds_angstrom": {"N7": 1.961, "N40": 1.976, "N10": 1.987}, "bond_angles_degrees": [105.7, 107.6, 111.8], "iao_charge": 0.65, "iao_charge_in_the_clean_stack": 0.83}, {"atom": "Ga26", "bonds_angstrom": {"N41": 1.951, "N12": 1.957, "N8": 1.987}, "bond_angles_degrees": [106.1, 106.3, 106.4], "iao_charge": 0.65, "iao_charge_in_the_clean_stack": 0.83}, {"atom": "Ga29", "bonds_angstrom": {"N14": 1.96, "N44": 1.962, "N13": 1.976}, "bond_angles_degrees": [102.9, 106.4, 109.0], "iao_charge": 0.67, "iao_charge_in_the_clean_stack": 0.84}], "distances_across_the_defect_angstrom": {"Al208–Al183": 2.99, "Al183–Al251": 3.08, "Al208–Al251": 3.21}, "new_bonds_angstrom": {"N11–Al183": 1.82, "N11–Al208": 1.79}, "broken_bonds_angstrom": {"N11–Ga25": 4.31, "N11–Ga26": 3.15, "N11–Ga29": 3.06}, "largest_move_of_a_host_atom_angstrom": {"within 5 Å": 2.5, "beyond": 0.13}, "localised_orbitals": [{"eV": 0.16, "spin": "both", "filling": 1.0, "share_on_the_near_atoms": 0.7, "largest_shares": {"N11": 0.34, "N14": 0.08, "N12": 0.07, "Ga29": 0.06}}, {"eV": 0.95, "spin": "both", "filling": 1.0, "share_on_the_near_atoms": 0.59, "largest_shares": {"N11": 0.3, "Ga25": 0.12, "Ga26": 0.11, "Ga29": 0.1}}], "included_correction_for_periodic_images_eV": 0.0}], "passivated_in_HSE06": [{"charge": "0", "net_spin_moment_mu_B": 0, "atoms": [{"atom": "F286", "bonds_angstrom": {"Al183": 1.753, "Al251": 1.832, "Al280": 2.069}, "bond_angles_degrees": [103.3, 103.6, 153.1], "iao_charge": -0.46}, {"atom": "F287", "bonds_angstrom": {"Al208": 1.691, "Al183": 2.007}, "bond_angles_degrees": [141.6], "iao_charge": -0.5}, {"atom": "Al208", "bonds_angstrom": {"F287": 1.691, "O264": 1.737, "O269": 1.811, "N14": 1.824}, "bond_angles_degrees": [95.4, 106.0, 107.1, 107.5, 108.0, 130.3], "iao_charge": 1.31, "iao_charge_in_the_clean_stack": 1.27}, {"atom": "Al183", "bonds_angstrom": {"F286": 1.753, "O216": 1.834, "O184": 1.91, "O270": 1.927, "N12": 1.944, "F287": 2.007}, "iao_charge": 1.29, "iao_charge_in_the_clean_stack": 1.26}, {"atom": "Al251", "bonds_angstrom": {"O198": 1.813, "F286": 1.832, "O285": 1.837, "O250": 1.9, "N11": 2.039}, "iao_charge": 1.29, "iao_charge_in_the_clean_stack": 1.26}, {"atom": "Al220", "bonds_angstrom": {"O254": 1.786, "O242": 1.803, "O269": 1.825, "N5": 1.895}, "bond_angles_degrees": [92.9, 97.5, 103.8, 116.8, 117.6, 128.6], "iao_charge": 1.27, "iao_charge_in_the_clean_stack": 1.26}, {"atom": "O282", "bonds_angstrom": {"Al240": 1.773, "Al195": 1.83, "Al273": 1.868}, "bond_angles_degrees": [97.5, 113.3, 123.2], "iao_charge": -0.9, "iao_charge_in_the_clean_stack": -0.88}], "distances_across_the_defect_angstrom": {"Al183–Al251": 3.49, "Al208–Al183": 3.49, "Al208–Al251": 3.87}, "new_bonds_angstrom": {"Al183–F286": 1.75, "Al183–F287": 2.01, "Al208–F287": 1.69, "Al251–F286": 1.83, "Al280–F286": 2.07}, "broken_bonds_angstrom": {"Al220–O282": 2.5}, "largest_move_of_a_host_atom_angstrom": {"within 5 Å": 0.39, "beyond": 0.19}, "included_correction_for_periodic_images_eV": 0.0, "near_atoms_angstrom": {"F287": [0.75, 0.65, -0.19], "F286": [-1.1, -0.56, 0.12], "Al183": [-1.14, 1.19, 0.2], "Al251": [-0.23, -2.17, -0.01], "O184": [-1.23, 1.19, -1.71], "Al208": [2.31, 0.72, 0.47], "N12": [-1.05, 1.23, 2.14], "O250": [-0.15, -1.91, -1.89], "N11": [-0.11, -1.91, 2.01], "O216": [-0.48, 2.89, -0.03], "O270": [-3.01, 0.75, 0.01], "Ga26": [-1.43, -0.61, 2.71], "N14": [2.1, 0.49, 2.27], "O198": [-1.99, -2.56, -0.16], "O264": [3.18, -0.67, -0.12], "Al280": [-3.09, -1.1, 0.19], "Al236": [-0.57, 2.76, -1.8], "O237": [1.98, 0.02, -2.76], "O285": [1.26, -3.25, -0.05], "O269": [2.55, 2.48, 0.15], "Al259": [1.1, 3.49, 0.5], "N8": [-3.23, -1.08, 2.11], "Al195": [3.59, -0.41, -1.94], "O282": [3.82, 1.39, -1.7], "Al240": [2.65, 2.37, -2.62], "Al220": [4.34, 2.85, 0.26], "N5": [4.33, 2.77, 2.16], "O242": [-5.75, 1.8, -0.2], "Al273": [5.66, 1.45, -2.01], "O254": [4.92, 4.36, -0.48]}}], "higher_forms_with_the_passivant": {"charge 0": {"r²SCAN": [{"eV_higher": 0.3, "net_spin_moment_mu_B": 0, "new_bonds_angstrom": {"Al183–F286": 1.76, "Al208–F286": 1.79, "Al208–F287": 1.9, "Al226–F287": 1.92, "Al251–F287": 1.81}}, {"eV_higher": 0.55, "net_spin_moment_mu_B": 0, "new_bonds_angstrom": {"Al183–F286": 2.04, "Al183–F287": 1.76, "Al208–O216": 2.1, "Al208–F286": 1.99, "Al222–F287": 2.02, "Al251–F286": 1.86}, "broken_bonds_angstrom": {"Al220–O282": 2.54, "O237–Al240": 2.51}}]}}, "run_times": ["r²SCAN relaxation in our DFT code, 48 runs (284 to 286 atoms): 55 to 692 s each on 16 vCPUs (AMD EPYC, Intel Xeon).", "search of the defect's forms with the learned potential PET-MAD, 6 runs (284 to 286 atoms): 229 to 624 s each on 16 vCPUs (AMD EPYC, Intel Xeon).", "r²SCAN single point with a search for lower states in our DFT code, 9 runs (284 to 286 atoms): 111 to 322 s each on 16 vCPUs (AMD EPYC).", "r²SCAN rough single points on the proposed forms in our DFT code, 18 runs (284 to 286 atoms): 72 to 148 s each on 16 vCPUs (AMD EPYC).", "relaxations with a learned potential, and not DFT, 14 runs (284 to 286 atoms): 8 to 23 s each on one shared H100.", "HSE06 relaxation in our DFT code (285 atoms): 322 s on 16 vCPUs (AMD EPYC).", "HSE06 single point with a search for lower states in our DFT code, 7 runs (284 to 286 atoms): 34 to 64 s each on one H200.", "HSE06 relaxation in our DFT code, 2 runs (284 to 286 atoms): 15 to 20 s each on one H100.", "HSE06 relaxation in our DFT code, 6 runs (284 to 286 atoms): 16 to 31 s each on one H200.", "HISS single point with a search for lower states in our DFT code, 7 runs (284 to 286 atoms): 54 to 75 s each on one H200.", "TASK single point with a search for lower states in our DFT code, 6 runs (284 to 285 atoms): 141 to 430 s each on 16 vCPUs (AMD EPYC).", "HSE06 single point with a search for lower states in our DFT code (286 atoms): 37 s on one H100."]}